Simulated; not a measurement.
{"material": "amorphous SiO₂/largely crystalline HfO₂ with an oxide layer of 50% Al and 50% W", "family": "dipole layers between amorphous silica and largely crystalline hafnia", "design": {"dopant": "Al", "codopant": "W", "share": 50}, "added_cations_1e14_per_cm2": {"Al": 3.63, "W": 3.63}, "method": "Learned potentials made this structure. NEP89 quenched the two films, and PET-MAD relaxed them, and then, with every mass set to 25 u, melted the middle of the stack at 5000 K, held it at 3200 K for 4.5 ps, cooled it to 1400 K in 9 ps and then to 100 K, and relaxed it. r²SCAN at 500 eV (PAW, Γ point, dipole correction) then relaxed it for up to 12 steps, towards 0.12 eV/Å. Atoms tagged 0 stayed where the potentials put them, and those tagged 2 moved as one body. The undoped stacks' and crystalline oxides' values were calculated beforehand in the DFT code, with the same PAW files. A threshold shift is the vacuum step of a blank, which is the same stack with a layer of HfO₂, less this stack's.", "check_against_measurements": "This method missed its check: for six elements, differences between mean shifts were 0.32 V off, where 0.25 was allowed and predicting no change gives 0.44. That supports a large change's direction, and not its size. The other quantities are unchecked. Measured with Al alone, in other stacks: +40 mV for each 10¹⁴/cm² (Suarez-Segovia et al., IEEE Electron Device Letters), and +0.12 V for 0.56 nm of its oxide (Zheng et al., IEEE Transactions on Electron Devices, 2022). No measured shift was compared for W.", "limits": "There is no silicon channel, gate metal or fixed charge, and the layer was put at the interface by hand. The potentials have no explicit long-range electrostatics. PET-MAD's energies favour large dipoles more than r²SCAN's do, so it probably exaggerates differences between layers. The slab's free faces can set its gap. The melt's height is fixed by an assumed volume for each oxide, which the added thickness mostly repeats.", "note": "This is one small glass. Its step scatters from glass to glass by 0.6 to 1.2 V, depending on the layer, so only the mean of many is a prediction. A state's shares are as the DFT code divides it among the atoms, and another division would give other shares.", "zero_of_the_shifts": "The blank only adds HfO₂ to HfO₂, which should shift nothing, yet its vacuum step lies 0.26 ± 0.05 V from that of the stack with no layer, for an unknown cause. So the zero of these shifts is unsure by about that much, and those from the blank were mostly more negative than the measured ones.", "threshold_shift_of_all_cells_V": {"mean": 0.095, "standard_error": 0.073, "cells": 124, "mean_from_the_stack_with_no_layer": 0.362}, "r2SCAN": {"vacuum_step_hafnia_less_silica_eV": -2.077, "slab_gap_eV": 3.267, "highest_filled_state_shares": {"O": 0.95, "Si": 0.0, "Hf": 0.03, "Al": 0.0, "W": 0.01}, "lowest_empty_state_shares": {"O": 0.41, "Si": 0.0, "Hf": 0.06, "Al": 0.01, "W": 0.53}, "threshold_shift_V": 0.649, "largest_force_left_eV_per_angstrom": 0.111, "dopants": {"Al": {"effective_coordination_number": 4.32, "oxygen_bond_angstrom": 1.793, "share_of_its_oxygens_on_Si": 0.0, "share_of_its_oxygens_on_Hf": 0.71}, "W": {"effective_coordination_number": 4.44, "oxygen_bond_angstrom": 1.825, "share_of_its_oxygens_on_Si": 0.17, "share_of_its_oxygens_on_Hf": 0.44}}, "Si_O_Si_bridges": 45, "oxygens_on_one_Si": 6, "O_O_bonds": 0}, "structure_from_the_learned_potentials": {"cell_angstrom": [10.5, 10.5, 30.0], "elements": "O Si Si Si O O O Si O O O Si Si O Si O Si Si Si O Si O O Si O O O Si Si O O O O O Si O O Si O O Si O O O O Si O O Si O O O O Si O Si O O O Si Si O O Si O O O O O O O O O O O O O O O Hf O O O Hf O O O Hf O O Hf O Hf O O O O Hf O O O Hf O O Hf O O Hf Hf Hf O O O Hf O Hf O O O O O Hf Hf Hf Hf O O O Hf Hf O O Hf O O O Hf Hf Hf O Hf O O O O O O O Al Al W W O O O O O O Al O W O Al O O W O O O O", "tags": "00111100000110111001000110100110001110100111110011010100111110001101111012212111111212121221211121122221122121122121221212122111122212221121222111111111111111111111111111", "positions_angstrom": [[3.377, 3.662, 6.113], [4.443, 4.417, 7.097], [7.08, 6.524, 9.333], [3.061, 10.442, 12.34], [7.865, 7.065, 12.665], [10.409, 4.62, 14.955], [4.053, 10.207, 8.561], [3.452, 9.07, 7.558], [10.32, 10.194, 5.926], [0.429, 7.787, 7.209], [9.6, 4.135, 7.424], [2.69, 6.273, 13.32], [4.755, 0.327, 9.892], [0.727, 4.237, 5.469], [1.448, 4.028, 15.116], [4.159, 1.801, 9.889], [0.98, 8.053, 11.608], [1.226, 7.245, 8.558], [0.24, 4.218, 8.543], [1.619, 4.358, 16.737], [5.361, 7.169, 7.041], [0.87, 9.965, 8.381], [9.397, 2.346, 5.435], [8.424, 8.156, 11.586], [0.752, 1.283, 10.176], [4.699, 8.564, 6.654], [8.271, 1.937, 11.072], [9.644, 3.925, 5.837], [10.428, 0.563, 9.056], [1.462, 6.682, 12.337], [9.04, 10.438, 9.605], [4.219, 6.012, 6.974], [7.773, 5.666, 8.068], [6.551, 6.678, 6.049], [1.367, 2.283, 11.268], [4.593, 3.944, 11.233], [9.921, 3.77, 9.87], [0.819, 9.331, 6.881], [1.886, 9.669, 15.392], [2.749, 7.837, 8.396], [1.814, 3.294, 6.315], [8.18, 7.446, 10.106], [2.381, 1.396, 12.098], [1.96, 9.261, 12.083], [6.193, 5.038, 12.98], [5.215, 5.323, 11.736], [6.019, 4.172, 6.704], [0.948, 5.666, 8.654], [7.834, 0.404, 10.593], [6.383, 0.42, 9.849], [9.992, 1.498, 7.803], [9.959, 8.396, 12.017], [1.41, 1.772, 5.905], [3.746, 3.318, 10.029], [2.364, 9.515, 6.43], [7.235, 5.285, 6.559], [2.738, 7.34, 14.529], [2.192, 3.46, 10.507], [0.842, 7.809, 10.021], [9.267, 3.241, 11.284], [7.739, 5.49, 13.002], [4.112, 3.984, 8.621], [5.928, 7.349, 8.569], [10.37, 1.303, 6.221], [6.192, 5.812, 10.514], [0.113, 2.845, 12.128], [1.483, 3.366, 7.913], [7.737, 9.643, 11.647], [4.259, 10.133, 11.275], [8.572, 4.532, 11.979], [2.407, 4.843, 14.075], [8.346, 4.826, 5.442], [8.795, 1.434, 20.953], [3.47, 5.274, 22.747], [10.469, 0.023, 22.744], [6.11, 2.8, 18.391], [6.969, 7.801, 22.557], [10.381, 6.023, 18.749], [5.576, 9.136, 14.277], [7.059, 7.731, 20.353], [3.352, 6.625, 18.793], [1.693, 1.471, 20.877], [9.479, 7.774, 15.953], [10.47, 3.8, 24.133], [8.712, 3.766, 19.911], [8.718, 2.506, 24.504], [1.648, 3.96, 20.023], [1.719, 1.136, 23.027], [1.62, 2.457, 14.821], [5.219, 7.758, 24.512], [3.47, 3.798, 24.129], [7.382, 10.063, 16.112], [5.221, 1.135, 23.027], [6.728, 3.159, 15.928], [3.376, 9.732, 20.03], [10.422, 1.512, 18.962], [3.468, 2.547, 22.543], [1.863, 0.239, 19.059], [5.192, 1.263, 20.862], [1.723, 4.946, 24.563], [3.469, 0.02, 22.741], [8.72, 6.392, 23.044], [1.719, 2.506, 24.497], [3.527, 1.517, 18.91], [5.083, 0.143, 19.074], [8.72, 10.203, 24.561], [10.47, 5.276, 22.751], [6.905, 2.533, 20.382], [10.469, 9.055, 24.139], [3.595, 2.874, 20.413], [1.583, 1.066, 17.133], [5.22, 2.505, 24.499], [10.462, 2.551, 22.546], [2.845, 1.066, 15.477], [5.22, 4.945, 24.562], [10.363, 7.711, 20.45], [10.461, 7.802, 22.558], [8.717, 7.76, 24.519], [9.537, 10.294, 17.416], [6.968, 2.549, 22.544], [5.464, 5.268, 16.72], [8.719, 1.139, 23.029], [8.943, 10.354, 19.481], [5.222, 6.387, 23.04], [6.971, 3.798, 24.132], [8.384, 8.454, 18.651], [5.277, 6.774, 21.011], [3.758, 4.044, 18.427], [1.975, 5.326, 18.485], [3.47, 9.054, 24.136], [6.972, 5.274, 22.749], [1.721, 10.201, 24.558], [10.493, 2.768, 20.502], [5.218, 10.201, 24.558], [1.717, 7.759, 24.511], [8.721, 4.947, 24.565], [3.672, 7.759, 20.353], [10.08, 6.053, 16.41], [6.97, 9.053, 24.138], [1.697, 6.928, 20.842], [1.72, 6.388, 23.041], [6.97, 0.021, 22.744], [3.467, 7.799, 22.555], [5.327, 3.754, 20.67], [6.865, 7.724, 16.563], [8.411, 5.231, 17.242], [0.402, 9.502, 19.816], [4.103, 2.616, 16.042], [8.528, 8.9, 16.887], [6.851, 6.168, 17.308], [2.5, 8.232, 16.249], [8.359, 3.453, 15.295], [8.623, 9.026, 20.972], [4.766, 0.034, 16.879], [9.468, 2.616, 16.503], [2.252, 9.103, 17.835], [5.573, 8.742, 19.434], [1.434, 6.832, 16.844], [8.682, 5.389, 19.209], [7.07, 0.671, 19.227], [5.05, 3.584, 17.202], [8.78, 6.41, 20.827], [10.352, 1.3, 17.166], [3.573, 0.221, 13.844], [8.102, 5.233, 14.584], [5.794, 9.209, 15.949], [4.285, 8.024, 16.487], [4.015, 6.241, 12.353], [7.033, 6.121, 19.049], [8.413, 2.464, 13.927]]}, "structure_after_r2SCAN": {"cell_angstrom": [10.5, 10.5, 30.0], "elements": "O Si Si Si O O O Si O O O Si Si O Si O Si Si Si O Si O O Si O O O Si Si O O O O O Si O O Si O O Si O O O O Si O O Si O O O O Si O Si O O O Si Si O O Si O O O O O O O O O O O O O O O Hf O O O Hf O O O Hf O O Hf O Hf O O O O Hf O O O Hf O O Hf O O Hf Hf Hf O O O Hf O Hf O O O O O Hf Hf Hf Hf O O O Hf Hf O O Hf O O O Hf Hf Hf O Hf O O O O O O O Al Al W W O O O O O O Al O W O Al O O W O O O O", "tags": "00111100000110111001000110100110001110100111110011010100111110001101111012212111111212121221211121122221122121122121221212122111122212221121222111111111111111111111111111", "positions_angstrom": [[3.377, 3.662, 6.113], [4.443, 4.417, 7.097], [7.102, 6.531, 9.324], [3.157, 10.31, 12.275], [7.993, 6.942, 12.691], [10.788, 4.277, 14.952], [4.053, 10.207, 8.561], [3.452, 9.07, 7.558], [10.32, 10.194, 5.926], [0.429, 7.787, 7.209], [9.6, 4.135, 7.424], [2.78, 6.014, 13.228], [4.83, 0.277, 9.857], [0.727, 4.237, 5.469], [1.865, 3.736, 14.996], [4.302, 1.773, 9.893], [1.049, 7.946, 11.638], [1.226, 7.245, 8.558], [0.24, 4.218, 8.543], [2.17, 4.346, 16.523], [5.361, 7.169, 7.041], [0.87, 9.965, 8.381], [9.397, 2.346, 5.435], [8.502, 8.071, 11.616], [0.786, 1.272, 10.156], [4.699, 8.564, 6.654], [8.354, 1.842, 11.096], [9.644, 3.925, 5.837], [10.428, 0.563, 9.056], [1.526, 6.554, 12.351], [9.081, 10.376, 9.607], [4.219, 6.012, 6.974], [7.773, 5.666, 8.068], [6.551, 6.678, 6.049], [1.463, 2.206, 11.267], [4.744, 3.88, 11.227], [9.965, 3.711, 9.862], [0.819, 9.331, 6.881], [2.514, 9.306, 15.363], [2.749, 7.837, 8.396], [1.814, 3.294, 6.315], [8.217, 7.428, 10.115], [2.418, 1.239, 12.085], [2.062, 9.112, 12.144], [6.288, 5.002, 13.017], [5.337, 5.268, 11.74], [6.019, 4.172, 6.704], [0.948, 5.666, 8.654], [7.896, 0.316, 10.617], [6.456, 0.325, 9.858], [9.992, 1.498, 7.803], [10.038, 8.309, 12.059], [1.41, 1.772, 5.905], [3.857, 3.28, 10.035], [2.364, 9.515, 6.43], [7.235, 5.285, 6.559], [2.81, 6.8, 14.65], [2.317, 3.382, 10.55], [0.889, 7.772, 10.049], [9.351, 3.148, 11.271], [7.864, 5.357, 13.023], [4.112, 3.984, 8.621], [5.928, 7.349, 8.569], [10.37, 1.303, 6.221], [6.268, 5.798, 10.519], [0.218, 2.805, 12.11], [1.483, 3.366, 7.913], [7.83, 9.568, 11.684], [4.303, 10.009, 11.173], [8.609, 4.412, 11.937], [2.6, 4.464, 13.739], [8.346, 4.826, 5.442], [9.449, 1.032, 20.813], [4.138, 4.869, 22.591], [11.136, -0.382, 22.588], [6.606, 2.329, 18.309], [7.636, 7.396, 22.401], [10.955, 5.6, 18.69], [6.078, 9.06, 14.03], [7.703, 7.354, 20.189], [4.152, 6.292, 18.633], [2.321, 1.088, 20.738], [10.168, 7.41, 15.875], [11.138, 3.395, 23.977], [9.314, 3.362, 19.753], [9.386, 2.101, 24.348], [2.286, 3.591, 19.927], [2.387, 0.732, 22.871], [2.097, 2.16, 14.873], [5.886, 7.354, 24.356], [4.138, 3.393, 23.974], [8.069, 9.68, 15.767], [5.889, 0.73, 22.871], [7.317, 2.875, 15.966], [4.023, 9.414, 20.031], [11.036, 1.116, 18.849], [4.136, 2.142, 22.387], [2.504, -0.124, 18.97], [5.837, 0.887, 20.713], [2.391, 4.541, 24.408], [4.137, -0.385, 22.585], [9.387, 5.987, 22.888], [2.386, 2.101, 24.342], [4.151, 1.149, 18.752], [5.698, -0.219, 18.931], [9.387, 9.798, 24.405], [11.138, 4.871, 22.595], [7.549, 2.136, 20.229], [11.136, 8.65, 23.983], [4.256, 2.508, 20.258], [2.136, 0.685, 17.049], [5.887, 2.1, 24.343], [11.13, 2.146, 22.39], [3.403, 0.786, 15.447], [5.888, 4.54, 24.406], [10.999, 7.288, 20.273], [11.128, 7.398, 22.402], [9.384, 7.355, 24.363], [10.083, 9.946, 17.268], [7.636, 2.144, 22.388], [6.048, 4.956, 16.663], [9.386, 0.734, 22.873], [9.581, 9.958, 19.326], [5.889, 5.982, 22.884], [7.638, 3.393, 23.976], [8.987, 8.08, 18.492], [5.948, 6.408, 20.868], [4.327, 3.7, 18.307], [2.687, 5.077, 18.475], [4.137, 8.649, 23.98], [7.639, 4.869, 22.593], [2.388, 9.796, 24.402], [11.134, 2.398, 20.358], [5.886, 9.796, 24.403], [2.384, 7.354, 24.355], [9.389, 4.542, 24.409], [4.372, 7.438, 20.205], [10.826, 5.76, 16.463], [7.637, 8.648, 23.982], [2.376, 6.479, 20.587], [2.387, 5.984, 22.885], [7.638, -0.384, 22.588], [4.135, 7.394, 22.4], [5.985, 3.38, 20.548], [7.488, 7.431, 16.386], [9.05, 4.912, 17.092], [1.07, 9.033, 19.552], [4.676, 2.344, 15.908], [9.114, 8.528, 16.704], [7.484, 5.865, 17.118], [3.15, 7.901, 16.22], [8.937, 3.234, 15.254], [9.322, 8.61, 20.816], [5.478, -0.279, 16.69], [10.016, 2.274, 16.431], [3.315, 8.917, 17.74], [6.19, 8.378, 19.297], [2.011, 6.764, 17.201], [9.262, 4.99, 19.071], [7.706, 0.254, 19.106], [5.678, 3.244, 17.083], [9.392, 6.006, 20.688], [10.909, 0.947, 17.052], [3.858, 0.071, 13.699], [8.387, 4.95, 14.513], [6.422, 8.95, 15.681], [4.938, 7.653, 16.073], [4.105, 6.181, 12.296], [7.652, 5.769, 18.877], [8.886, 2.231, 13.901]]}, "run_times": ["melt and quench of 2 cells with the learned potential PET-MAD, 64 runs (170 atoms): 2,884 to 5,459 s each on 4 vCPUs (AMD EPYC).", "r²SCAN relaxation, 127 runs (170 atoms): 126 to 1,342 s each on 16 vCPUs (AMD EPYC, Intel Xeon).", "HSE06 single point, 4 runs (170 atoms): 478 to 1,537 s each on 16 vCPUs (AMD EPYC, Intel Xeon)."]}